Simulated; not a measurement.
{"formula": "Fr2LiMn3F12", "space_group": "R-3", "property": "refractive index and optical absorption", "method": {"name": "r²SCAN+U by independent particles, moved to HSE06's gap, without excitons, local fields, phonons or spin–orbit coupling", "program": "dft", "known_error": "We have no test on magnets, and in our tests on 54 other crystals with direct gaps over 1.2 eV, it missed the refractive index measured below the gap by 3% on average."}, "notes": ["In a magnet one shift for all transitions is crude, and those within an ion's own shell, which colour many such crystals, are missing.", "The onsets share the error of HSE06's gap. In our tests on 44 magnetic insulators of 3d metals, HSE06 missed the measured gap, mostly an edge of absorption, by 0.7 eV on average, and was usually too wide.", "The remaining notes are on the crystal's structure and ground state.", "Nearly all the compounds of Fr from which the hull is built are copies of like elements' compounds, so a missing competing phase is likelier than usual.", "In our tests on five chlorides and bromides, the gap in r²SCAN with a U was up to 1.5 eV too narrow. We have tested no fluoride, whose gap may be several eV too narrow.", "r²SCAN+U can choose the wrong magnetic order, or give one to a crystal that really has none."], "caution": "Some of these results are doubtful; see the notes after them.", "structure": {"cell": {"a": 7.505, "c": 17.342}, "sites": [["Fr", "6c", 0, 0, 0.37], ["Li", "3a", 0, 0, 0], ["Mn", "9d", 0.5, 0, 0.5], ["F", "18f", 0.0751, 0.5248, 0.6013], ["F", "18f", 0.0774, 0.557, 0.8586]], "relaxed_in": "r²SCAN+U (U = 1.7 eV on Mn)", "starting_structure": "a guess, made by putting other elements into another crystal's structure, with its cell estimated from like compounds, by learned potentials and a fit to DFT's volumes"}, "values": {"refractive_index_at_long_wavelengths": 1.58, "electronic_permittivity": 2.48, "refractive_index_at_589_nm": 1.6, "refractive_index_at_589_nm_by_polarisation": {"across c": 1.59, "along c": 1.62}, "birefringence_at_long_wavelengths": 0.039, "birefringence_at_589_nm": 0.03, "abbe_number": 29, "onset_of_direct_absorption_at_1_per_μm_eV": 3.7, "onset_above_band_gap_eV": 0.08, "onset_of_direct_absorption_at_10_per_μm_eV": 4.24, "direct_absorption_at_589_nm_per_μm": 0, "efficiency_of_an_ideal_solar_cell_0.5_μm_thick_by_direct_absorption_percent": 0.5}, "ground_state": {"method": "r²SCAN+U", "program": "dft", "energy_above_hull_meV_per_atom": 0, "magnetic_order": "ferromagnetic", "kind_of_order_is_decided_in_this_method": false}, "notes_on_the_results": {"notes": ["Every transition is moved up by 1.69 eV, which makes the least direct gap 3.70 eV, as in HSE06. The band gap in HSE06 is 3.62 eV, and without phonons nothing is absorbed between the two.", "The transition across r²SCAN+U's least direct gap, at Γ, is forbidden or nearly so: its Kane energy 2|p|²/m is under 0.01 eV. No transition at that point up to 3.0 eV higher has a mean Kane energy of 1 eV.", "Some polarisation reaches 1 per μm at 3.70 eV, but from 5.00 to 5.38 eV none does, and only at 5.52 eV do they all. By axis, it is first reached at 3.70 eV across c and 5.39 eV along c. In between, the strongest absorption falls back to 0.00 per μm, at 5.12 eV.", "Up to 11 eV, the mean ε₂, smoothed by 0.1 eV, has peaks of 0.75 at 4.1 eV, 0.88 at 7.1 eV, 1.1 at 7.6 eV and 1.8 at 8.8 eV.", "A weaker band lies below the main absorption, and the onset at 1 per μm may be either's.", "The remaining notes are on the crystal's structure and ground state.", "The magnetic order is undecided, since the lowest states are too close to rank with confidence.", "The gap depends on the order: in r²SCAN+U and on the same k-points, another state, with opposed spins and no net moment, has a gap that is 0.12 eV wider."]}, "run_times": {"this_property": ["HSE06 single point with band energies (18 atoms, 3×3×3 k-mesh, bands at 4 k-points, spin-polarised): 41 s on 32 vCPUs (Intel Xeon).", "r²SCAN+U single point with independent-particle optics, 2 runs (18 atoms, 256 k-points, spin-polarised): 72 s (1 k-point for the optics, 42 empty bands) and 51 min (74 empty bands, k·p interpolation between the k-points) on 16 vCPUs (Intel Xeon).", "Together these used 14 vCPU-hours."]}}